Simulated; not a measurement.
{"formula": "PrNi", "space_group": "Cmcm", "property": "relaxed structure and ground state", "method": {"name": "PBEsol", "program": "VASP 6.6.1", "in_general": "The crystal is relaxed with density functional theory in VASP, a plane-wave PAW code, using PBEsol, a GGA functional, with spin. DFT starts from a learned potential's guess (PET-MAD or PET-OMat) where that lies near the starting structure, and from the starting structure too where the guess goes far. A few collinear magnetic orders are tried wherever a moment survives, and the relaxation keeps the starting symmetry unless such an order lowers it. All this is at 0 K, for perfectly ordered crystals, without zero-point energy, spin–orbit coupling, a Hubbard U or long-range dispersion forces. VASP gives the energies, forces and stresses, and our own optimiser moves the atoms and the cell, with the stress corrected for the finite cutoff.", "caveats": ["Holding 4f in the core can leave false steps in formation energy against La and Lu, which keep it in the valence. We haven't measured them in PBEsol. A frozen 4f shell overstates the lanthanides' contraction. In our r²SCAN tests against measured cells, insulators' volumes were typically 2% too large with Pr or Nd and 1 to 2% too small with Dy to Tm, against 0.5% too large with Y, La or Lu.", "Our PAW files hold the 4f electrons of Pr in the core, as those of a trivalent ion, so its 4f moments and levels are left out unless a method treats that shell by name."]}, "notes": ["Pr is calculated as trivalent, with its 4f electrons held in the core, so their moment and levels are left out.", "Holding 4f in the core can leave false steps in formation energy against La and Lu, which keep it in the valence. We haven't measured them in PBEsol. A frozen 4f shell overstates the lanthanides' contraction. In our r²SCAN tests against measured cells, insulators' volumes were typically 2% too large with Pr or Nd and 1 to 2% too small with Dy to Tm, against 0.5% too large with Y, La or Lu."], "structure": {"cell": {"a": 3.805, "b": 10.508, "c": 4.255}, "sites": [["Pr", "4c", 0, 0.1379, 0.25], ["Ni", "4c", 0, 0.43, 0.25]], "relaxed_in": "PBEsol", "starting_structure": "a measured one from the Crystallography Open Database", "before_relaxation": {"space_group": "Cmcm", "cell": {"a": 3.831, "b": 10.543, "c": 4.369}, "sites": [["Pr", "4c", 0, 0.1382, 0.25], ["Ni", "4c", 0, 0.4276, 0.25]]}}, "values": {"volume_Å3_per_atom": 21.27, "density_g_per_cm3": 7.79, "formation_energy_eV_per_atom": -0.267, "band_gap_eV": 0.0, "magnetic_order_without_4f_moments": "none"}, "measured": ["Measured at an unlisted temperature: a = 3.831 Å, b = 10.543 Å and c = 4.369 Å (Physical Review B 68, 134452, 2003; COD 1534001). The relaxed volume is 3.6% smaller. In the measured cell, the relaxed fractional coordinates put every atom within 0.03 Å of its measured place."], "notes_on_the_results": {"notes": ["Relaxed PrNi: space group Cmcm, 4 atoms in the primitive cell, 21.27 Å³ per atom, 7.79 g/cm³", "Neighbours: Pr has 7 Ni (2 at 2.90, 4 at 2.94 and 1 at 3.07 Å) and 8 Pr (2 at 3.59, 4 at 3.70 and 2 at 3.81 Å). Ni has 2 Ni at 2.59 Å (111° apart) and 7 Pr (2 at 2.90, 4 at 2.94 and 1 at 3.07 Å).", "Formation energy: −0.267 eV per atom, from double hcp Pr (space group P6_3/mmc) and ferromagnetic fcc Ni (space group Fm-3m).", "Magnetism: no moments. No lower state came from starting with parallel spins. Pr's 4f moment is left out, since its 4f electrons are held in the core.", "Band gap (PBEsol): none, so it is a metal. The density of states at the Fermi level, averaged over about 0.1 eV, is 0.79 per eV per atom."]}, "run_times": {"this_calculation": ["VASP, PBEsol single point, 3 runs (4 atoms, light settings): from 23 s (270 k-points) to 31 s (270 k-points, spin-polarised) on 16 vCPUs, summing to 78 s.", "The learned potential PET-OMat, finite-difference Hessian to precondition DFT's relaxation, 2 runs (4 atoms): 9 to 10 s each on 4 vCPUs (AMD EPYC).", "VASP, PBEsol relaxation, 2 runs (4 atoms): 1.7 min (216 k-points, 6 steps) and 4.2 min (1,350 k-points, 5 steps) on 16 vCPUs.", "VASP, PBEsol single point with band energies (4 atoms, 480 k-points, bands at 238 k-points): 56 s on 16 vCPUs (Intel Xeon).", "Together these used 2.2 vCPU-hours."]}}